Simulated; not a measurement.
{"formula": "C19H24Cl2N2O9", "space_group": "P1", "property": "band gap", "method": {"name": "HSE06, without phonons or spin–orbit coupling, but for the values that name the coupling", "program": "dft", "known_error": ""}, "notes": ["Coordinates of k are in the reciprocal axes of the conventional cell."], "structure": {"cell": {"a": 6.326, "b": 7.658, "c": 11.16, "alpha": 88.3, "beta": 76.46, "gamma": 83.81}, "sites": [["C", "1a", 0, 0, 0], ["C", "1a", -0.0044, 0.1447, 0.9224], ["C", "1a", 0.0781, 0.0919, 0.4878], ["C", "1a", 0.2319, 0.9988, 0.4057], ["C", "1a", 0.3636, 0.6786, 0.3595], ["C", "1a", 0.3694, 0.8409, 0.4375], ["C", "1a", 0.4469, 0.7851, 0.8259], ["C", "1a", 0.446, 0.9384, 0.7531], ["C", "1a", 0.581, 0.7599, 0.9066], ["C", "1a", 0.5825, 0.0641, 0.7591], ["C", "1a", 0.611, 0.8739, 0.4214], ["C", "1a", 0.6658, 0.7793, 0.2034], ["C", "1a", 0.7132, 0.9183, 0.2871], ["C", "1a", 0.7227, 0.8861, 0.9169], ["C", "1a", 0.7225, 0.0373, 0.84], ["C", "1a", 0.7375, 0.5602, 0.3665], ["C", "1a", 0.7351, 0.7062, 0.4583], ["C", "1a", 0.8567, 0.7245, 0.0933], ["C", "1a", 0.863, 0.872, 0.9996], ["H", "1a", -0.0116, 0.2099, 0.4617], ["H", "1a", 0.038, 0.0533, 0.5842], ["H", "1a", 0.112, 0.9898, 0.0601], ["H", "1a", 0.0967, 0.2505, 0.9202], ["H", "1a", 0.1455, 0.6013, 0.083], ["H", "1a", 0.2652, 0.0402, 0.3096], ["H", "1a", 0.2572, 0.7044, 0.2955], ["H", "1a", 0.3133, 0.5663, 0.4173], ["H", "1a", 0.3058, 0.8068, 0.5338], ["H", "1a", 0.34, 0.6864, 0.8191], ["H", "1a", 0.3351, 0.9574, 0.692], ["H", "1a", 0.5251, 0.8272, 0.166], ["H", "1a", 0.58, 0.6403, 0.9608], ["H", "1a", 0.5829, 0.5226, 0.2261], ["H", "1a", 0.5822, 0.1835, 0.7042], ["H", "1a", 0.6209, 0.982, 0.4809], ["H", "1a", 0.6485, 0.0477, 0.2605], ["H", "1a", 0.6583, 0.6666, 0.5517], ["H", "1a", 0.6717, 0.4431, 0.412], ["H", "1a", 0.8249, 0.6045, 0.0528], ["H", "1a", 0.8594, 0.2689, 0.7904], ["H", "1a", 0.8892, 0.919, 0.2758], ["H", "1a", 0.8985, 0.5238, 0.3077], ["H", "1a", 0.9016, 0.7305, 0.4586], ["O", "1a", 0.0064, 0.7233, 0.6738], ["O", "1a", 0.0538, 0.6955, 0.1328], ["O", "1a", 0.0437, 0.5206, 0.8342], ["O", "1a", 0.2583, 0.3579, 0.2326], ["O", "1a", 0.2685, 0.4742, 0.6333], ["O", "1a", 0.3137, 0.4037, 0.0166], ["O", "1a", 0.4064, 0.1224, 0.0943], ["O", "1a", 0.6169, 0.3553, 0.1088], ["O", "1a", 0.8897, 0.439, 0.6733], ["N", "1a", 0.5893, 0.6244, 0.2832], ["N", "1a", 0.8601, 0.1602, 0.8473], ["Cl", "1a", 0.0538, 0.5406, 0.7031], ["Cl", "1a", 0.3967, 0.3083, 0.1138]], "relaxed_in": "r²SCAN+rVV10", "starting_structure": "a measured one from the Crystallography Open Database"}, "values": {"band_gap_eV": 3.76, "gap_type": "indirect", "valence_top_at": "zone-boundary point k = (0.5, 0, 0.5)", "conduction_bottom_at": "zone-boundary point k = (0, 0.5, 0.5)", "least_direct_gap_eV": 3.93, "least_direct_gap_at": "zone-boundary point k = (0, 0.5, 0.5)", "band_gap_with_spin_orbit_eV": 3.76}, "ground_state": {"method": "r²SCAN+rVV10", "program": "dft", "energy_above_hull_meV_per_atom": 503, "band_gap_eV": 3.01, "magnetic_order": "none"}, "notes_on_the_results": {"notes": ["Spin–orbit coupling doesn't change the gap in r²SCAN on this structure, and so is taken not to change HSE06's.", "The remaining notes are on the crystal's structure and ground state.", "Its volume ends 7% smaller than in the measured structure from which it began. The calculation leaves out thermal and zero-point expansion."]}, "run_times": {"this_property": ["HSE06 single point with band energies (56 atoms, 12 k-points, bands at 7 k-points): 45 s on 16 vCPUs (AMD EPYC).", "r²SCAN single point, 2 runs (56 atoms): 12 s (24 k-points) and 25 s (84 k-points) on 16 vCPUs (AMD EPYC).", "r²SCAN single point with band energies, 2 runs (56 atoms, 24 k-points): 52 s (bands at 78 k-points) and 1.7 min (bands at 105 k-points) on 16 vCPUs (Intel Xeon).", "r²SCAN+SOC single point with band energies (56 atoms, 24 k-points, with a search for the band edges over many further k-points): 1.8 min on 16 vCPUs (AMD EPYC).", "Together these used 91 vCPU-minutes.", "Of these, the runs added for a study of the band edges with spin–orbit coupling (methods run: r²SCAN, r²SCAN+SOC) used 79 vCPU-minutes.", "A calculation may also rest on runs that weren't added for it."]}}